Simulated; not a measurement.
{"formula": "EuBe2P2", "space_group": "P-3m1", "property": "relaxed structure and formation energy", "method": {"name": "r²SCAN", "program": "dft", "known_error": "On compounds other than oxides and halides in our tests, it missed measured formation enthalpies by 0.06 eV per atom and volumes by 1.6% on average. Its competing phases and elements may have used any of our builds. Put on one zero, their energies agreed within 0.13 meV per atom in nine of ten, but about one magnetic run in fifty ended in another state."}, "notes": ["A learned potential took the relaxation's first steps, and DFT finished it. No distortion of lower symmetry was looked for, except any that an order of spins or orbitals brings, so the crystal may be unstable against one.", "The hull is built from a list of measured and predicted phases of these elements, in the same method. Most of those were relaxed by a learned potential and then loosely by DFT, which in a few left the potential's cell as it was.", "The states at the Fermi level are averaged over about 0.1 eV.", "Our list of phases has no other structure of this formula, so none was compared.", "r²SCAN can make the volume of a compound of divalent Eu 5% too small.", "r²SCAN can choose the wrong magnetic order in a metal."], "caution": "Some of these results are doubtful; see the notes after them.", "values": {"formation_energy_eV_per_atom": -0.85, "energy_above_hull_meV_per_atom": 0, "cohesive_energy_eV_per_atom": 4.16, "band_gap_eV": 0.0, "states_at_fermi_level_per_eV_per_atom": 0.21, "unenhanced_sommerfeld_coefficient_mJ_per_K2_per_mol_of_atoms": 0.5, "density_g_per_cm3": 4.63, "volume_Å3_per_atom": 16.63, "magnetic_order": "ferromagnetic", "kind_of_order_is_decided_in_this_method": true, "net_moment_μB_per_formula_unit": 7.0, "dimensions_of_bonding": 3, "is_polar": false, "nearest_neighbours_Å": {"Be–P": 2.24, "Eu–P": 2.93}, "neighbours": {"Eu": "6 P at 2.93 Å, 6 Be at 3.35 Å and 6 Eu at 3.78 Å [EuP₆ octahedron, angles 80 to 100°]", "Be": "4 P (1 at 2.24 and 3 at 2.26 Å), 3 Be at 2.73 Å and 3 Eu at 3.35 Å [BeP₄ tetrahedron, angles 105 to 113°]", "P": "4 Be (1 at 2.24 and 3 at 2.26 Å) and 3 Eu at 2.93 Å"}, "lowest_mixture_of_other_formulas": [{"formula": "Eu2Be2P3", "space_group": "C2/m", "share_of_atoms": 0.7, "formation_energy_eV_per_atom": -0.975, "structure_is_by_analogy": true}, {"formula": "Be3P2", "space_group": "P4_2/nmc", "share_of_atoms": 0.25, "formation_energy_eV_per_atom": -0.331, "structure_is_by_analogy": true}, {"formula": "Be", "share_of_atoms": 0.05}], "energy_above_that_mixture_meV_per_atom": -85}, "structure": {"cell": {"a": 3.778, "c": 6.729}, "sites": [["Eu", "1a", 0, 0, 0], ["Be", "2d", "1/3", "2/3", 0.3775], ["P", "2d", "1/3", "2/3", 0.7098]], "relaxed_in": "r²SCAN", "before_relaxation": {"source": "a calculated one, made by putting other elements into a structure from the Materials Project or the Crystallography Open Database and relaxing it with the learned potential PET-OMat", "space_group": "P-3m1", "cell": {"a": 3.781, "c": 6.706}, "sites": [["Eu", "1a", 0, 0, 0], ["Be", "2d", "1/3", "2/3", 0.3737], ["P", "2d", "1/3", "2/3", 0.7096]]}}, "notes_on_the_results": {"notes": ["Through its 6 P, Eu shares edges with 6 Eu and 6 Be, and corners with 12 Be. Through its 4 P, Be shares edges with 3 Eu and 3 Be, and corners with 6 Eu and 6 Be (Be–P–Be 113°).", "The formation energy is relative to distorted bcc Eu (antiferromagnetic in r²SCAN), hcp Be and black P (measured enthalpies usually start from red P or else from white P, which lies higher).", "The relaxed crystal is itself among the listed phases, one built by analogy with a form of CaBe₂P₂.", "It has no gap, as the valence and conduction bands overlap, by at least 0.45 eV. r²SCAN puts europium's filled 4f states too high, which often closes a gap, and then makes its magnetic order unreliable. In that functional the crystal's electrons nearly fill whole bands, so the real one may well be a semiconductor."]}, "run_times": {"relaxation_and_ground_state": ["r²SCAN single point, 5 runs (spin-polarised): from 8 s (5 atoms, 144 k-points) to 19 s (10 atoms, 324 k-points, light settings) on 4 vCPUs (Intel Xeon), summing to 70 s.", "r²SCAN single point, 6 runs (spin-polarised): from 10 s (10 atoms, 324 k-points, light settings) to 35 s (20 atoms, 216 k-points, light settings) on 16 vCPUs (Intel Xeon), summing to 2.2 min.", "r²SCAN relaxation (5 atoms, 576 k-points, spin-polarised, 5 steps): 13 s on 16 vCPUs (Intel Xeon).", "r²SCAN single point with band energies, 2 runs (5 atoms, 1,352 k-points, spin-polarised): 16 s (bands at 1,053 k-points) and 18 s (bands at 320 k-points) on 16 vCPUs (Intel Xeon).", "r²SCAN single point with band energies, 2 runs (5 atoms, 1,352 k-points, spin-polarised): 19 s (bands at 1 k-point) and 21 s (bands at 26 k-points) on 4 vCPUs (Intel Xeon).", "Together these used 55 vCPU-minutes."]}}